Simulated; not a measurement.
{"formula": "PbTiO3", "space_group": "P4mm", "property": "point defect", "of": {"defect": "interstitial Pb"}, "method": {"name": "r²SCAN supercell at one k-point, searched from several starting structures in PBEsol, relaxed in VASP, given its energies by single points in our DFT code, corrected for its size, and set against HSE06's band edges, with VASP's changes of energy in a larger supercell of 125 atoms", "program": "VASP 6.6.1 for the supercells' structures, with our DFT code for their energies, our DFT code for the band edges and the permittivity, and pydefect 0.10.1 for the correction", "known_error": "This sort of defect wasn't checked systematically, but donors' levels deeper than 0.1 eV were 0.4 eV from measured ones on average, and anion vacancies' 0.6 eV; formation energies were 0.5 eV off for Schottky and Frenkel pairs, nearly all in halides, and a like calculation of neutral oxygen vacancies was 0.8 eV off; those tests had no larger supercell. All those tests but the oxygen vacancies' had VASP's energies for the supercells, and not our DFT code's. The cells weren't relaxed again in our DFT code, which would usually change the energies only slightly. A capture's relaxation and emission peak are more sensitive to that."}, "notes": ["Charges from +4 to 0 were calculated, in a supercell of 60 atoms whose images lie 9.7 Å apart. There, at one mean-value k-point, away from Γ, VASP relaxed 18 defect structures with PBEsol, and then, with r²SCAN, the best at each charge that the defect held. A relaxation stops, often at its first step in the second functional, once it is predicted to gain under 4 meV more in the first or 8 meV in the second, and that gain is counted. One that runs out of steps may have up to 50 meV left. The size correction (after Kumagai and Oba) uses a static permittivity of 17 to 52 by axis.", "The remaining notes are on the crystal's structure and ground state.", "The gap in r²SCAN is typically 20 to 30% too narrow, by our tests."], "caution": "Some of these results are doubtful; see the notes after them.", "structure": {"cell": {"a": 3.842, "c": 4.486}, "sites": [["Pb", "1a", 0, 0, 0], ["Ti", "1b", 0.5, 0.5, 0.4515], ["O", "1b", 0.5, 0.5, 0.8397], ["O", "2c", 0.5, 0, 0.3486]], "relaxed_in": "r²SCAN", "starting_structure": "a measured one from the Crystallography Open Database"}, "values": {"host_band_gap_eV": 3.06, "stable_charges": null, "transition_levels": [{"charges": "+4/+3", "above_valence_band_eV": 1.0, "below_conduction_band_eV": 2.06}, {"charges": "+3/+2", "above_valence_band_eV": 1.24, "below_conduction_band_eV": 1.82}, {"charges": "+2/+1", "above_valence_band_eV": null, "below_conduction_band_eV": null}, {"charges": "+1/0", "above_valence_band_eV": null, "below_conduction_band_eV": null}], "formation_energy_with_fermi_level_at_valence_band_top_eV": {"+4": -0.51, "+3": 0.48, "+2": 1.73, "+1": null, "0": 7.18}, "formation_energy_with_fermi_level_in_mid_gap_eV": 4.79, "growth_for_these_energies": {"favours_the_defect": "most", "chemical_potentials_from_elements_at_0_K_eV": {"Pb": 0.0}, "in_equilibrium_with": ["elemental Pb"]}, "opposite_growth": {"chemical_potentials_from_elements_at_0_K_eV": {"Pb": -1.6}, "in_equilibrium_with": ["O₂ gas at 1000 K and 1 bar", "solid PbTi₃O₇ from the Materials Project"], "adds_to_formation_energy_eV": 1.6}, "unpaired_electrons": {"+4": 0, "+3": 1, "+2": 0, "+1": null, "0": 0}, "capture_of_a_carrier": {"charge_before": 3, "captures": "electron", "zero_phonon_line_eV": 1.82, "relaxation_energy_eV": null, "mean_phonon_energy_meV": null, "huang_rhys_factor": null, "classical_barrier_to_nonradiative_capture_eV": null, "emission_peak_if_radiative_eV": null, "emission_width_at_300_K_eV": null}}, "ground_state": {"method": "r²SCAN", "program": "our DFT code", "energy_above_hull_meV_per_atom": 0, "magnetic_order": "none"}, "notes_on_the_results": {"notes": ["Aligned by the mean electrostatic potential, HSE06's valence-band top lies 0.37 eV below r²SCAN's, and its conduction-band bottom 0.55 eV above r²SCAN's, whose gap is 2.14 eV with the supercell's settings. These values leave out spin–orbit coupling, which narrows the ground state's gap by 0.02 eV. Unless it is said below, a deep level stays put while those edges move, so its depth changes by that edge's shift.", "The formation energies and levels are from single points in our DFT code with r²SCAN, at the same k-point, on the structures that VASP relaxed: the perfect cell's and the defect's at charges of +4, +3, +2, +1 and 0. The elements' energies are our DFT code's too, as the chemical potentials are. The structures, the spins, the orbitals that decide which states count, the changes in the larger supercell and the relaxation that follows a capture are VASP's. So are r²SCAN's own gap and band edges above.", "With r²SCAN, VASP also relaxed the states that are stable or nearly so in a larger supercell, of 125 atoms whose images lie 12.4 Å apart, and corrected them likewise. That changed their energies by −0.02 eV at +4, −0.13 eV at +3, +0.02 eV at +2, −0.12 eV at +1 and −0.20 eV at 0. The results include those changes, while the structures, the relaxation that follows a capture and any other state's energy are the first cell's. A still larger cell might move (+2/+1) by up to as much again, either way.", "At a charge of +1 and 0 the electron has a wide orbital made of the band's own states, so that electron's energy is counted from the conduction-band bottom, and moves with it from r²SCAN to HSE06.", "At a charge of +2, it has 4 O at 2.33 to 2.75 Å and 2 Pb at 2.81 Å, and 2 Pb atoms have moved 1.0 Å away from it. At a charge of +1, with one unpaired electron and 59% of the atoms' spin on four Pb, it has 4 O at 2.33 to 2.52 Å and 1 Pb at 2.82 Å, and one Pb atom has moved 1.5 Å away from it. At a charge of +3, with one unpaired electron and 36% of the atoms' spin on two Pb, it has 5 O at 2.27 to 2.76 Å and 1 Pb at 2.68 Å, and one Pb atom has moved 0.9 Å away from it. At a charge of +4, it has 4 O at 2.18 to 2.22 Å, and one Pb atom has moved 0.9 Å away from it. At a charge of 0, it has 4 O at 2.36 to 2.65 Å and 1 Pb at 2.80 Å, and one Pb atom has moved 1.4 Å away from it.", "At a charge of +3 the defect can capture an electron from the conduction-band bottom, which frees 1.82 eV. The energy that the atoms then give to phonons is too sensitive to the small forces that were left on the initial structure, so it isn't given, and nor is what follows from it. Any error in HSE06's gap passes into these energies.", "No run was made at a negative charge, since the search stops where PBEsol shows no level of the defect's own for more electrons, so such a state isn't ruled out.", "O₂ is taken as no richer than at 1000 K and 1 bar, and all else is at 0 K. With the Fermi level near enough to the valence-band top its energy is below zero, so it would form until it had pushed the Fermi level back.", "The level (+1/0) is probably shallow, since nearly all of its depth is the correction for the cell's size. The size correction reaches 2.2 eV in the first supercell, so the energy at a charge of +4 is less sure. The charge +1 is stable by only 0.04 eV, which is within this method's error, so it may not be stable at all. Each charge's spin was chosen in PBEsol, at a k-point that splits degenerate levels, so a higher one may be the true one. Only its likeliest places were calculated, so a lower one may have been missed. Only the nearest neighbours are listed, so longer bonds may be left out. In such a compound of Pb and Ti, HSE06's gap may be too wide as well as too narrow, and the levels' depths err with it. The edges' error also passes into the formation energies of charged states, and of those with a shallow or localised carrier.", "At some charges this defect may be lower with a carrier that traps itself beside it, since such a trap wasn't sought at every charge. So the values that this is likeliest to change aren't given, and the others are for the structures that were found.", "The remaining notes are on the crystal's structure and ground state.", "Its cell's c ends 8% longer than in the measured structure from which it began, which is beyond the usual error."]}, "run_times": {"this_property": ["Our DFT code, r²SCAN single point, 8 runs: from 3 s (5 atoms, 150 k-points) to 86 s (61 atoms, 1 k-point, spin-polarised, charged cell) on 4 vCPUs, summing to 6.3 min.", "Our DFT code, HSE06 single point with band energies (5 atoms, 180 k-points, bands at 2 k-points): 19 s on 16 vCPUs (AMD EPYC).", "Our DFT code, r²SCAN single point with band energies (5 atoms, 256 k-points, bands at 4 k-points): 7 s on 4 vCPUs (Intel Xeon).", "Our DFT code, r²SCAN DFPT Γ-point phonons, permittivity and Born charges with their ground state (5 atoms, 150 k-points, further k-points of its own for the field's response): 19 s on 4 vCPUs (Intel Xeon 6975P-C).", "pydefect, finite-size charge corrections, 24 runs: 2 to 3 s each on 4 vCPUs, summing to 60 s.", "Its runs, timed or not, include those on the perfect crystal, and any on an element, but not those behind its hull of competing phases."]}}